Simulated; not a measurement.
{"material": "Im-3m Nb(100) on P4/nmm HfSiS(001)", "family": "joints between two conductors", "design": {"substrate": "HfSiS", "film": "Nb", "fit": 1}, "method": "One abrupt interface between two stoichiometric slabs in vacuum, at 0 K, with the film strained to the substrate. Indices are on the axes of each space group's standard setting. Each crystal was relaxed beforehand in r²SCAN+rVV10 in VASP. The learned potential PET-MAD ranked its faces and endings, and with D3 chose the arrangement, and but for magnetic metals and some other magnets set the film's thinning and inner displacements and each slab's far face, which DFT holds as they are. r²SCAN+rVV10 in our DFT code (PAW, 480 eV, dipole correction) relaxed up to 6 Å on each side of the interface, and the same atoms of each slab alone, for up to three pairs of endings. The values are those of the pair with the highest work of separation less the cost of its two cuts, which is the potential's less what the bare slabs gain in DFT.", "check_against_measurements": {"summary": "The works were compared with published values for 30 pairs. The 6 pairs of solid elements, whose values rest on estimated surface energies, were 0.27 J/m² off (root mean square), but the 24 of a metal on a carbide, nitride or boride, mostly measured as liquid drops and then raised by 28% (the median by which the solid metals' calculated surface energies exceed their liquids' measured surface tensions), were 1.3 J/m² too high on average, and their differences hardly beat predicting none (1.15 against 1.26 J/m²). The work functions of 41 faces, nearly all of elements, were 0.31 eV off, and 0.11 eV too low on average. Works between other compounds, and the distance, are unchecked. About a fifth of the library was added after this comparison: most of its magnets, ordered alloys and semimetals, every crystal of over 24 atoms, and those with Pr, Nd or a noble gas.", "properties": {"work of separation": {"bar": "missed, with an error in a change of 1.18 J/m², against a bar of 0.45 and 1.44 for predicting no change", "least_change_taken_as_resolved": "1.45 J/m²"}, "contact potential": {"bar": "missed, with an error in a change of 0.41 eV, against a bar of 0.30 and 0.82 for predicting no change", "least_change_taken_as_resolved": "0.45 eV"}}}, "warnings": ["Nothing tests how far the two crystals would react in time, or whether this interface could be grown. Other faces, endings or oxygen contents can give very different values."], "caution": "Some of these results are doubtful; see the notes after them.", "substrate": {"formula": "HfSiS", "space_group": "P4/nmm", "lattice_lengths_A": [3.515, 3.515, 7.999], "face": "(001)", "cells_in_the_ending": 1, "outer_planes_before_relaxing": "S, Hf at 0.9 Å", "on_the_relaxed_bare_face": "each element's outermost atom lies at a depth of 0.0 Å for S, 1.0 Å for Hf and 3.1 Å for Si", "bare_work_function_eV": 4.73}, "film": {"formula": "Nb", "space_group": "Im-3m", "lattice_lengths_A": [3.294, 3.294, 3.294], "face": "(100)", "cells_in_the_ending": 1, "outer_planes_before_relaxing": "Nb, Nb at 1.6 Å", "note": "The lattice lengths are the unstrained crystal's, and the bare levels the strained film's.", "bare_work_function_eV": 3.59}, "fit": "9 cells of Nb(100) on 8 of HfSiS(001), with [010] along [110], in 98.8 Å² and 159 atoms; the film is strained by +0.6% and +0.6% in the plane and −0.6% along its normal", "values": {"work_of_separation_J_per_m2": 2.11, "shortest_distance_across_A": 2.41, "contact_potential_eV": -1.13}, "standard_errors": {}, "definitions": {"work_of_separation_J_per_m2": "The energy to part the interface into two relaxed slabs, with the film still strained.", "shortest_distance_across_A": "The shortest distance between an atom of the substrate and one of the film.", "contact_potential_eV": "The film's work function less the substrate's, on the bare faces that join."}, "search": ["the learned potential PET-MAD, with D3's dispersion, relaxed 32 placings, and has a work of separation of 2.35 J/m² for this one", "HfSiS ends, before relaxing and in one cell of its face, in S, Hf at 0.9 Å"], "other_endings": [], "bonding": "shortest distance across 2.41 Å (Nb–S, the film's atom first); contacts within 1.17 times their covalent radii and 0.7 Å of both atoms' shortest: Nb–S 16.2 per nm² at 2.41–2.78 Å, Nb–Hf 2.0 per nm² at 3.23 Å", "structure": {"cell_A": [[7.03, 7.03, 0.0], [-7.03, 7.03, 0.0], [0.0, 0.0, 40.32]], "symbols": "S Hf Si Si Hf S S Hf Si Si Hf S S Hf Si Si Hf S S Hf Si Si Hf S S Hf Si Si Hf S S Hf Si Si Hf S S Hf Si Si Hf S S Hf Si Si Hf S S Hf Si Si Hf S S Hf Si Si Hf S S Hf Si Si Hf S S Hf Si Si Hf S S Hf Si Si Hf S S Hf Si Si Hf S S Hf Si Si Hf S S Hf Si Si Hf S Nb Nb Nb Nb Nb Nb Nb Nb Nb Nb Nb Nb Nb Nb Nb Nb Nb Nb Nb Nb Nb Nb Nb Nb Nb Nb Nb Nb Nb Nb Nb Nb Nb Nb Nb Nb Nb Nb Nb Nb Nb Nb Nb Nb Nb Nb Nb Nb Nb Nb Nb Nb Nb Nb Nb Nb Nb Nb Nb Nb Nb Nb Nb", "substrate_atoms": 96, "positions_from_the_learned_potential_A": [[-1.76, 3.52, 7.27], [-3.51, 5.27, 8.25], [3.51, 10.55, 10.36], [-1.76, 5.27, 10.36], [-1.76, 3.51, 12.49], [-3.51, 5.27, 13.37], [-1.76, 3.51, 15.31], [-3.51, 5.27, 16.2], [3.51, 10.54, 18.34], [-1.76, 5.27, 18.33], [-1.74, 3.52, 20.44], [-3.56, 5.3, 21.44], [-1.76, 7.03, 7.27], [-3.51, 8.79, 8.25], [-3.52, 7.03, 10.36], [-1.76, 8.79, 10.36], [-1.76, 7.03, 12.49], [-3.51, 8.79, 13.37], [-1.76, 7.03, 15.31], [-3.51, 8.79, 16.2], [-3.51, 7.02, 18.31], [-1.76, 8.79, 18.33], [-1.78, 7.03, 20.44], [-3.56, 8.78, 21.27], [-5.27, 7.03, 7.27], [0.0, 1.76, 8.25], [7.03, 7.03, 10.36], [1.76, 1.76, 10.36], [-5.27, 7.03, 12.49], [0.0, 1.76, 13.37], [-5.27, 7.03, 15.31], [0.0, 1.76, 16.2], [7.02, 7.02, 18.31], [1.76, 1.76, 18.29], [-5.27, 7.03, 20.37], [0.04, 1.76, 21.27], [1.76, 3.52, 7.27], [0.0, 5.27, 8.25], [-0.0, 3.52, 10.36], [1.76, 5.27, 10.36], [1.76, 3.51, 12.49], [0.0, 5.27, 13.37], [1.76, 3.51, 15.31], [0.0, 5.27, 16.2], [-0.01, 3.52, 18.31], [1.76, 5.28, 18.32], [1.76, 3.51, 20.38], [0.04, 5.25, 21.44], [1.76, 7.03, 7.27], [0.0, 8.79, 8.25], [-0.0, 7.03, 10.36], [1.76, 8.79, 10.36], [1.76, 7.03, 12.49], [0.0, 8.79, 13.37], [1.76, 7.03, 15.31], [0.0, 8.79, 16.2], [-0.0, 7.03, 18.34], [1.76, 8.79, 18.35], [1.76, 7.02, 20.48], [-0.06, 8.79, 21.48], [1.76, 10.55, 7.27], [0.0, 12.3, 8.25], [-0.0, 10.55, 10.36], [1.76, 12.3, 10.36], [1.76, 10.54, 12.49], [-0.0, 12.3, 13.37], [1.76, 10.54, 15.31], [-0.0, 12.3, 16.2], [-0.0, 10.54, 18.34], [1.76, 12.29, 18.32], [1.76, 10.55, 20.48], [0.04, 12.33, 21.44], [-1.76, 10.55, 7.27], [3.51, 5.27, 8.25], [3.51, 3.52, 10.36], [5.27, 5.27, 10.36], [-1.76, 10.54, 12.49], [3.51, 5.27, 13.37], [-1.76, 10.54, 15.31], [3.51, 5.27, 16.2], [3.52, 3.52, 18.31], [5.27, 5.27, 18.33], [-1.78, 10.55, 20.44], [3.47, 5.25, 21.44], [5.27, 7.03, 7.27], [3.51, 8.79, 8.25], [3.51, 7.03, 10.36], [5.27, 8.79, 10.36], [5.27, 7.03, 12.49], [3.51, 8.79, 13.37], [5.27, 7.03, 15.31], [3.51, 8.79, 16.2], [3.51, 7.03, 18.34], [5.27, 8.79, 18.33], [5.29, 7.03, 20.44], [3.57, 8.79, 21.48], [-0.58, 6.46, 33.05], [-0.57, 8.8, 31.6], [-2.91, 8.81, 29.94], [-0.57, 8.81, 28.29], [-2.99, 8.8, 26.67], [-0.57, 8.79, 25.22], [-2.84, 8.79, 23.58], [1.77, 8.8, 33.05], [1.77, 11.15, 31.6], [-0.57, 11.15, 29.94], [1.77, 11.15, 28.29], [-0.61, 11.16, 26.64], [1.77, 11.1, 25.01], [-0.44, 10.78, 23.37], [-2.92, 4.11, 33.05], [-2.92, 6.46, 31.6], [-5.26, 6.46, 29.94], [-2.92, 6.46, 28.29], [-5.26, 6.46, 26.61], [-2.9, 6.41, 24.95], [-5.27, 6.16, 23.36], [1.77, 4.11, 33.05], [1.77, 6.46, 31.6], [-0.57, 6.46, 29.94], [1.77, 6.46, 28.29], [-0.61, 6.44, 26.64], [1.76, 6.49, 25.01], [-0.45, 6.79, 23.37], [4.11, 6.46, 33.05], [4.11, 8.8, 31.6], [1.77, 8.81, 29.94], [4.11, 8.81, 28.29], [1.77, 8.8, 26.7], [4.1, 8.8, 25.22], [1.76, 8.79, 23.3], [-0.58, 1.77, 33.05], [-0.57, 4.12, 31.6], [-2.91, 4.12, 29.94], [-0.57, 4.12, 28.29], [-2.89, 4.13, 26.64], [-0.61, 4.15, 24.95], [-3.06, 3.76, 23.37], [-2.92, 8.8, 33.05], [4.11, 4.12, 31.6], [1.77, 4.12, 29.94], [4.11, 4.12, 28.29], [1.77, 4.11, 26.61], [4.14, 4.15, 24.95], [1.76, 4.39, 23.36], [-0.58, 11.14, 33.05], [6.46, 6.46, 31.6], [4.12, 6.46, 29.94], [6.46, 6.46, 28.29], [4.14, 6.44, 26.64], [-0.6, 13.44, 24.94], [3.96, 6.79, 23.37], [-5.26, 6.46, 33.05], [1.77, 1.77, 31.6], [-0.57, 1.78, 29.94], [1.77, 1.78, 28.29], [-0.5, 1.77, 26.67], [-5.26, 8.8, 24.93], [-0.65, 1.77, 23.59]], "relaxed_positions_A": [[-1.76, 3.52, 7.27], [-3.51, 5.27, 8.25], [3.51, 10.55, 10.36], [-1.76, 5.27, 10.36], [-1.76, 3.51, 12.49], [-3.51, 5.27, 13.37], [-1.76, 3.51, 15.31], [-3.51, 5.27, 16.2], [3.52, 10.54, 18.38], [-1.76, 5.27, 18.37], [-1.73, 3.5, 20.49], [-3.58, 5.33, 21.52], [-1.76, 7.03, 7.27], [-3.51, 8.79, 8.25], [-3.52, 7.03, 10.36], [-1.76, 8.79, 10.36], [-1.76, 7.03, 12.49], [-3.51, 8.79, 13.37], [-1.76, 7.03, 15.31], [-3.51, 8.79, 16.2], [-3.51, 7.02, 18.34], [-1.75, 8.79, 18.36], [-1.78, 7.05, 20.49], [-3.59, 8.79, 21.36], [-5.27, 7.03, 7.27], [0.0, 1.76, 8.25], [7.03, 7.03, 10.36], [1.76, 1.76, 10.36], [-5.27, 7.03, 12.49], [0.0, 1.76, 13.37], [-5.27, 7.03, 15.31], [0.0, 1.76, 16.2], [7.03, 7.02, 18.34], [1.76, 1.76, 18.32], [-5.27, 7.03, 20.41], [0.07, 1.76, 21.35], [1.76, 3.52, 7.27], [0.0, 5.27, 8.25], [-0.0, 3.52, 10.36], [1.76, 5.27, 10.36], [1.76, 3.51, 12.49], [0.0, 5.27, 13.37], [1.76, 3.51, 15.31], [0.0, 5.27, 16.2], [-0.0, 3.52, 18.34], [1.76, 5.29, 18.35], [1.76, 3.51, 20.41], [0.06, 5.22, 21.52], [1.76, 7.03, 7.27], [0.0, 8.79, 8.25], [-0.0, 7.03, 10.36], [1.76, 8.79, 10.36], [1.76, 7.03, 12.49], [0.0, 8.79, 13.37], [1.76, 7.03, 15.31], [0.0, 8.79, 16.2], [-0.0, 7.03, 18.38], [1.76, 8.79, 18.37], [1.76, 7.04, 20.52], [-0.08, 8.79, 21.56], [1.76, 10.55, 7.27], [0.0, 12.3, 8.25], [-0.0, 10.55, 10.36], [1.76, 12.3, 10.36], [1.76, 10.54, 12.49], [0.0, 12.3, 13.37], [1.76, 10.54, 15.31], [0.0, 12.3, 16.2], [-0.0, 10.54, 18.38], [1.76, 12.29, 18.35], [1.76, 10.54, 20.52], [0.06, 12.36, 21.52], [-1.76, 10.55, 7.27], [3.51, 5.27, 8.25], [3.51, 3.52, 10.36], [5.27, 5.27, 10.36], [-1.76, 10.54, 12.49], [3.51, 5.27, 13.37], [-1.76, 10.54, 15.31], [3.51, 5.27, 16.2], [3.52, 3.52, 18.34], [5.27, 5.27, 18.37], [-1.78, 10.53, 20.49], [3.46, 5.22, 21.52], [5.27, 7.03, 7.27], [3.51, 8.79, 8.25], [3.51, 7.03, 10.36], [5.27, 8.79, 10.36], [5.27, 7.03, 12.49], [3.51, 8.79, 13.37], [5.27, 7.03, 15.31], [3.51, 8.79, 16.2], [3.52, 7.03, 18.38], [5.27, 8.79, 18.36], [5.3, 7.05, 20.49], [3.6, 8.79, 21.56], [-0.58, 6.45, 33.14], [-0.58, 8.8, 31.69], [-2.92, 8.8, 30.03], [-0.57, 8.8, 28.38], [-2.96, 8.8, 26.74], [-0.53, 8.79, 25.29], [-2.67, 8.79, 23.59], [1.76, 8.79, 33.14], [1.77, 11.14, 31.69], [-0.57, 11.14, 30.03], [1.77, 11.14, 28.38], [-0.6, 11.17, 26.73], [1.76, 11.14, 25.16], [-0.34, 10.78, 23.41], [-2.92, 4.11, 33.14], [-2.92, 6.45, 31.69], [-5.26, 6.46, 30.03], [-2.92, 6.46, 28.38], [-5.26, 6.49, 26.7], [-2.88, 6.44, 25.04], [-5.27, 6.21, 23.53], [1.76, 4.11, 33.14], [1.77, 6.45, 31.69], [-0.57, 6.46, 30.03], [1.77, 6.46, 28.38], [-0.6, 6.42, 26.73], [1.76, 6.45, 25.16], [-0.34, 6.8, 23.41], [4.11, 6.45, 33.14], [4.11, 8.8, 31.69], [1.77, 8.8, 30.03], [4.11, 8.8, 28.38], [1.76, 8.79, 26.81], [4.06, 8.79, 25.29], [1.76, 8.79, 23.34], [-0.58, 1.76, 33.14], [-0.58, 4.11, 31.69], [-2.92, 4.11, 30.03], [-0.57, 4.11, 28.38], [-2.9, 4.14, 26.73], [-0.63, 4.11, 25.04], [-3.17, 3.74, 23.41], [-2.92, 8.79, 33.14], [4.11, 4.11, 31.69], [1.77, 4.11, 30.03], [4.11, 4.11, 28.38], [1.77, 4.07, 26.7], [4.15, 4.11, 25.04], [1.76, 4.35, 23.53], [-0.58, 11.14, 33.14], [6.45, 6.45, 31.69], [4.11, 6.46, 30.03], [6.46, 6.46, 28.38], [4.13, 6.42, 26.73], [-0.63, 13.47, 25.04], [3.86, 6.81, 23.41], [-5.27, 6.45, 33.14], [1.77, 1.77, 31.69], [-0.57, 1.77, 30.03], [1.77, 1.77, 28.38], [-0.54, 1.77, 26.74], [-5.27, 8.79, 25.0], [-0.83, 1.76, 23.59]], "largest_force_eV_per_A": 0.059}, "notes_on_the_results": {"warnings": ["HfSiS has few states at its Fermi level, which its faces, strain or doping can therefore move, and it's calculated without spin–orbit coupling."]}, "run_times": ["structure search with the learned potential PET-MAD and D3 (159 atoms): 211 s on 16 vCPUs (AMD EPYC).", "r²SCAN+rVV10 relaxation of a slab in our DFT code, 3 runs (63 to 159 atoms): 95 to 432 s each on 16 vCPUs (AMD EPYC, Intel Xeon).", "r²SCAN+rVV10 single point of a slab in our DFT code (159 atoms): 478 s on 60 vCPUs (Intel Xeon).", "r²SCAN+rVV10 single point of a slab in our DFT code, 2 runs (63 to 96 atoms): 135 to 153 s each on 16 vCPUs (AMD EPYC)."]}